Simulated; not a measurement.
{"material": "amorphous SiO₂/largely crystalline HfO₂ with an oxide layer of 75% Dy and 25% Cs", "family": "dipole layers between amorphous silica and largely crystalline hafnia", "design": {"dopant": "Dy", "codopant": "Cs", "share": 25}, "added_cations_1e14_per_cm2": {"Cs": 1.81, "Dy": 5.44}, "method": "Learned potentials made this structure. NEP89 quenched the two films, and PET-MAD relaxed them, and then, with every mass set to 25 u, melted the middle of the stack at 5000 K, held it at 3200 K for 4.5 ps, cooled it to 1400 K in 9 ps and then to 100 K, and relaxed it. r²SCAN in our DFT code at 500 eV (PAW, Γ point, dipole correction) then relaxed it for up to 12 steps, towards 0.12 eV/Å. Atoms tagged 0 stayed where the potentials put them, and those tagged 2 moved as one body. The undoped stacks' and crystalline oxides' values were calculated beforehand in our DFT code, with the same PAW files. A threshold shift is the vacuum step of a blank, which is the same stack with a layer of HfO₂, less this stack's. The learned potential is poor for open 4f shells, so it melted Y in place of Dy, and only the DFT relaxation tells the two apart. There Dy is trivalent, with its 4f electrons held in the core, so their levels are left out of the gap.", "check_against_measurements": "This method missed its check: for six elements, differences between mean shifts were 0.32 V off, where 0.25 was allowed and predicting no change gives 0.44. That supports a large change's direction, and not its size. The other quantities are unchecked. No measured shift was compared for Cs. Measured with Dy alone, in other stacks: about −0.25 V from a 1 nm cap, of which an unknown share reached the interface (Van Elshocht et al., Journal of Vacuum Science and Technology B 27, 209, 2009).", "limits": "There is no silicon channel, gate metal or fixed charge, and the layer was put at the interface by hand. The potentials have no explicit long-range electrostatics. PET-MAD's energies favour large dipoles more than r²SCAN's do, so it probably exaggerates differences between layers. The slab's free faces can set its gap. The melt's height is fixed by an assumed volume for each oxide, which the added thickness mostly repeats.", "note": "This is one small glass. Its step scatters from glass to glass by 0.6 to 1.2 V, depending on the layer, so only the mean of many is a prediction. A state's shares are as our DFT code divides it among the atoms, and another division would give other shares.", "caution": "Some of these results are doubtful; see the notes after them.", "zero_of_the_shifts": "The blank only adds HfO₂ to HfO₂, which should shift nothing, yet its vacuum step lies 0.26 ± 0.05 V from that of the stack with no layer, for an unknown cause. So the zero of these shifts is unsure by about that much, and those from the blank were mostly more negative than the measured ones.", "threshold_shift_of_all_cells_V": {"mean": -0.76, "standard_error": 0.079, "cells": 125, "mean_from_the_stack_with_no_layer": -0.489}, "r2SCAN": {"vacuum_step_hafnia_less_silica_eV": 0.09, "slab_gap_eV": 3.438, "highest_filled_state_shares": {"Si": 0.0, "O": 0.95, "Hf": 0.05, "Dy": 0.0, "Cs": 0.0}, "lowest_empty_state_shares": {"Si": 0.32, "O": 0.62, "Hf": 0.01, "Dy": 0.03, "Cs": 0.02}, "threshold_shift_V": -0.711, "largest_force_left_eV_per_angstrom": 0.09, "dopants": {"Cs": {"effective_coordination_number": 7.89, "oxygen_bond_angstrom": 3.191, "share_of_its_oxygens_on_Si": 0.82, "share_of_its_oxygens_on_Hf": 0.24}, "Dy": {"effective_coordination_number": 5.61, "oxygen_bond_angstrom": 2.291, "share_of_its_oxygens_on_Si": 0.43, "share_of_its_oxygens_on_Hf": 0.73}}, "Si_O_Si_bridges": 40, "oxygens_on_one_Si": 16, "O_O_bonds": 0}, "structure_from_the_learned_potentials": {"cell_angstrom": [10.5, 10.5, 30.0], "elements": "Si O O Si Si O O O O Si O O O Si O Si O Si O O O O Si O Si Si Si Si O O Si O O O Si Si Si Si O O O O Si O O O Si O O O O O O O O Si O O O O O O O O O Si O Si O Si O Si O O O Hf O O Hf O Hf Hf Hf O O Hf Hf O Hf O O O Hf O Hf O O O O O Hf Hf O O Hf O Hf O O O O O O Hf Hf O O Hf O O O O O Hf O Hf O O O Hf O Hf O O O Hf Hf O O Hf O O O O O O O O Dy Dy Dy Dy O O O Dy O Cs Cs O O Dy", "tags": "011110101110101011011100011100110011010010000101001111111101111000100001212211212121211222211211112122212211112111122122121122222212211212112121111111111111111111", "positions_angstrom": [[6.169, 8.598, 8.664], [1.623, 10.363, 11.281], [9.863, 3.232, 9.706], [0.038, 10.178, 10.984], [5.468, 7.586, 13.691], [3.147, 6.063, 6.905], [1.408, 4.626, 10.799], [7.966, 6.501, 6.161], [7.458, 10.27, 14.964], [8.236, 6.471, 14.895], [1.282, 1.112, 13.969], [3.481, 0.656, 8.324], [0.253, 1.678, 16.573], [1.668, 5.991, 7.595], [5.526, 9.222, 13.43], [1.436, 3.488, 6.296], [9.064, 6.298, 13.506], [2.28, 4.798, 19.799], [7.749, 8.847, 8.855], [5.432, 4.492, 17.205], [5.014, 1.607, 10.28], [0.547, 6.826, 11.631], [9.06, 3.06, 6.641], [9.16, 4.525, 7.286], [2.323, 1.757, 8.512], [0.06, 3.748, 11.053], [4.779, 6.379, 10.879], [1.727, 6.222, 10.644], [2.502, 4.258, 5.283], [5.231, 5.897, 5.505], [8.924, 7.938, 9.577], [3.185, 6.628, 11.222], [0.892, 1.212, 9.034], [1.892, 6.64, 9.075], [5.872, 10.336, 14.633], [10.398, 1.386, 13.15], [6.396, 6.218, 6.649], [9.5, 6.329, 11.953], [6.425, 4.864, 7.586], [9.197, 1.808, 7.675], [9.092, 7.473, 15.803], [5.918, 7.503, 7.504], [6.14, 3.351, 7.009], [2.119, 2.193, 6.96], [5.834, 2.175, 8.078], [2.977, 2.942, 9.437], [3.899, 4.96, 5.932], [5.154, 1.22, 14.262], [10.445, 3.09, 5.701], [4.702, 3.563, 6.26], [5.495, 6.635, 12.343], [3.627, 2.715, 12.098], [9.43, 4.743, 11.638], [0.372, 2.517, 12.028], [5.412, 7.612, 9.914], [4.107, 3.056, 10.615], [4.796, 4.678, 10.561], [9.357, 0.667, 10.234], [7.493, 2.953, 6.126], [2.745, 3.737, 18.608], [6.858, 7.267, 14.51], [10.185, 8.842, 10.059], [0.925, 5.739, 19.649], [9.209, 6.753, 8.493], [0.376, 6.528, 6.674], [5.028, 0.92, 8.743], [8.5, 7.169, 10.982], [9.854, 1.72, 9.157], [5.696, 10.062, 8.243], [9.309, 6.097, 7.044], [1.32, 4.409, 7.655], [7.0, 4.153, 16.86], [7.331, 10.151, 22.9], [7.299, 9.15, 19.072], [2.078, 2.416, 24.665], [5.582, 3.787, 23.19], [7.823, 3.979, 18.261], [1.869, 8.711, 20.947], [3.833, 6.371, 24.293], [4.191, 7.332, 14.613], [2.081, 3.786, 23.192], [3.778, 8.41, 16.357], [9.081, 9.038, 23.193], [5.655, 3.645, 21.014], [5.584, 5.226, 24.716], [7.049, 2.331, 20.544], [0.285, 7.486, 20.663], [7.33, 7.626, 22.708], [0.333, 6.372, 24.293], [0.328, 7.624, 22.708], [9.081, 7.667, 24.666], [5.702, 8.721, 21.084], [1.847, 0.485, 15.966], [5.583, 10.476, 24.715], [4.73, 6.107, 18.269], [9.23, 6.584, 18.234], [0.67, 0.602, 19.587], [8.935, 10.164, 17.312], [2.078, 7.666, 24.668], [3.113, 9.943, 14.816], [2.08, 9.036, 23.194], [7.333, 6.372, 24.292], [3.826, 7.624, 22.709], [9.165, 8.836, 20.969], [0.331, 1.123, 24.29], [0.331, 10.15, 22.902], [1.333, 3.292, 17.161], [0.354, 8.564, 18.919], [3.548, 5.739, 19.936], [5.673, 1.594, 18.777], [0.327, 2.374, 22.706], [2.981, 6.727, 17.207], [1.966, 3.623, 20.973], [0.024, 2.245, 20.548], [7.325, 7.591, 20.56], [9.081, 10.476, 24.716], [3.825, 2.374, 22.707], [9.245, 4.989, 19.303], [0.333, 4.902, 22.903], [2.082, 10.475, 24.716], [4.03, 8.907, 18.534], [5.579, 2.417, 24.661], [3.478, 0.312, 20.216], [5.332, 10.085, 19.683], [2.084, 5.224, 24.717], [3.832, 1.123, 24.291], [9.078, 2.417, 24.662], [3.832, 4.901, 22.902], [5.579, 7.667, 24.664], [9.082, 3.788, 23.19], [0.703, 4.947, 16.46], [7.332, 1.124, 24.289], [3.831, 10.15, 22.902], [5.553, 7.443, 17.022], [9.914, 10.454, 12.496], [5.581, 9.038, 23.192], [2.225, 9.716, 19.076], [7.327, 2.376, 22.705], [8.963, 3.552, 21.002], [9.343, 9.997, 19.213], [9.082, 5.226, 24.716], [8.774, 1.189, 20.136], [7.332, 4.903, 22.9], [1.741, 9.102, 16.87], [5.365, 9.955, 16.198], [0.065, 3.369, 18.905], [2.769, 2.539, 15.899], [8.993, 6.279, 20.848], [3.961, 2.365, 20.444], [7.373, 8.666, 16.755], [0.528, 7.052, 17.102], [4.746, 1.885, 16.704], [7.743, 5.115, 15.702], [5.859, 0.919, 21.137], [6.347, 6.349, 19.455], [3.114, 0.615, 12.843], [2.93, 0.755, 17.649], [2.615, 4.895, 13.971], [6.862, 3.284, 12.857], [9.24, 2.027, 14.018], [6.901, 2.674, 16.18], [8.653, 1.364, 15.942]]}, "structure_after_r2SCAN": {"cell_angstrom": [10.5, 10.5, 30.0], "elements": "Si O O Si Si O O O O Si O O O Si O Si O Si O O O O Si O Si Si Si Si O O Si O O O Si Si Si Si O O O O Si O O O Si O O O O O O O O Si O O O O O O O O O Si O Si O Si O Si O O O Hf O O Hf O Hf Hf Hf O O Hf Hf O Hf O O O Hf O Hf O O O O O Hf Hf O O Hf O Hf O O O O O O Hf Hf O O Hf O O O O O Hf O Hf O O O Hf O Hf O O O Hf Hf O O Hf O O O O O O O O Dy Dy Dy Dy O O O Dy O Cs Cs O O Dy", "tags": "011110101110101011011100011100110011010010000101001111111101111000100001212211212121211222211211112122212211112111122122121122222212211212112121111111111111111111", "positions_angstrom": [[6.169, 8.598, 8.664], [1.609, 10.367, 11.244], [9.851, 3.246, 9.658], [0.031, 10.169, 10.957], [5.387, 7.694, 13.611], [3.147, 6.063, 6.905], [1.397, 4.645, 10.774], [7.966, 6.501, 6.161], [7.368, 10.384, 14.817], [8.142, 6.587, 14.812], [1.185, 1.167, 13.886], [3.481, 0.656, 8.324], [0.093, 1.838, 16.422], [1.668, 5.991, 7.595], [5.429, 9.321, 13.304], [1.436, 3.488, 6.296], [8.952, 6.324, 13.437], [2.08, 4.976, 19.637], [7.749, 8.847, 8.855], [5.254, 4.63, 17.021], [4.986, 1.64, 10.266], [0.524, 6.841, 11.625], [9.06, 3.06, 6.641], [9.16, 4.525, 7.286], [2.323, 1.757, 8.512], [0.043, 3.772, 11.006], [4.75, 6.41, 10.854], [1.709, 6.241, 10.645], [2.502, 4.258, 5.283], [5.231, 5.897, 5.505], [8.925, 7.947, 9.562], [3.163, 6.664, 11.211], [0.892, 1.212, 9.034], [1.892, 6.64, 9.075], [5.785, 10.44, 14.503], [10.311, 1.41, 13.059], [6.396, 6.218, 6.649], [9.47, 6.344, 11.92], [6.425, 4.864, 7.586], [9.197, 1.808, 7.675], [9.014, 7.625, 15.653], [5.918, 7.503, 7.504], [6.14, 3.351, 7.009], [2.119, 2.193, 6.96], [5.834, 2.175, 8.078], [2.973, 2.971, 9.391], [3.899, 4.96, 5.932], [5.049, 1.312, 14.124], [10.445, 3.09, 5.701], [4.702, 3.563, 6.26], [5.465, 6.684, 12.307], [3.566, 2.788, 12.055], [9.416, 4.764, 11.593], [0.334, 2.506, 11.932], [5.391, 7.646, 9.896], [4.081, 3.096, 10.587], [4.769, 4.719, 10.511], [9.342, 0.648, 10.198], [7.493, 2.953, 6.126], [2.566, 3.924, 18.45], [6.768, 7.409, 14.45], [10.197, 8.838, 10.021], [0.724, 5.916, 19.452], [9.209, 6.753, 8.493], [0.376, 6.528, 6.674], [5.028, 0.92, 8.743], [8.478, 7.186, 10.95], [9.854, 1.72, 9.157], [5.696, 10.062, 8.243], [9.309, 6.097, 7.044], [1.32, 4.409, 7.655], [6.819, 4.269, 16.711], [7.093, 10.316, 22.726], [7.105, 9.284, 18.9], [1.839, 2.581, 24.492], [5.343, 3.952, 23.016], [7.618, 4.064, 18.114], [1.641, 8.866, 20.792], [3.595, 6.536, 24.119], [4.093, 7.463, 14.504], [1.843, 3.951, 23.019], [3.637, 8.546, 16.262], [8.842, 9.202, 23.019], [5.421, 3.8, 20.82], [5.345, 5.391, 24.543], [6.827, 2.5, 20.365], [0.053, 7.634, 20.513], [7.091, 7.79, 22.535], [0.095, 6.538, 24.119], [0.09, 7.79, 22.535], [8.842, 7.832, 24.492], [5.487, 8.881, 20.903], [1.674, 0.611, 15.888], [5.344, 10.641, 24.542], [4.552, 6.212, 18.134], [9.002, 6.705, 18.033], [0.464, 0.767, 19.438], [8.763, 10.315, 17.173], [1.84, 7.831, 24.494], [3.024, 10.092, 14.779], [1.842, 9.202, 23.02], [7.094, 6.537, 24.118], [3.587, 7.79, 22.536], [8.934, 8.994, 20.809], [0.093, 1.288, 24.117], [0.093, 10.315, 22.729], [1.165, 3.455, 17.01], [0.117, 8.705, 18.773], [3.337, 5.928, 19.789], [5.494, 1.734, 18.591], [0.089, 2.539, 22.533], [2.82, 6.855, 17.043], [1.736, 3.802, 20.796], [-0.195, 2.423, 20.382], [7.099, 7.744, 20.404], [8.843, 10.64, 24.542], [3.586, 2.539, 22.533], [9.022, 5.136, 19.131], [0.094, 5.066, 22.729], [1.843, 10.64, 24.543], [3.826, 9.065, 18.381], [5.34, 2.582, 24.488], [3.288, 0.442, 20.078], [5.139, 10.248, 19.512], [1.846, 5.389, 24.544], [3.593, 1.288, 24.117], [8.84, 2.582, 24.488], [3.593, 5.066, 22.729], [5.34, 7.832, 24.49], [8.843, 3.953, 23.017], [0.555, 5.096, 16.275], [7.094, 1.289, 24.115], [3.592, 10.315, 22.729], [5.388, 7.583, 16.942], [9.879, 10.44, 12.449], [5.342, 9.203, 23.018], [2.018, 9.861, 18.971], [7.088, 2.542, 22.532], [8.744, 3.723, 20.825], [9.136, 10.165, 19.083], [8.844, 5.391, 24.542], [8.562, 1.358, 19.976], [7.094, 5.068, 22.727], [1.563, 9.243, 16.768], [5.284, 10.064, 16.065], [-0.134, 3.535, 18.728], [2.616, 2.675, 15.773], [8.785, 6.441, 20.664], [3.735, 2.51, 20.288], [7.245, 8.775, 16.633], [0.365, 7.196, 16.986], [4.586, 1.965, 16.537], [7.617, 5.25, 15.614], [5.628, 1.092, 20.958], [6.173, 6.445, 19.315], [3.056, 0.694, 12.814], [2.762, 0.923, 17.545], [2.589, 5.014, 13.956], [6.777, 3.423, 12.79], [9.124, 2.067, 13.868], [6.728, 2.813, 15.987], [8.494, 1.506, 15.822]]}, "notes_on_the_results": {"known_limit": "Where our DFT code holds a lanthanide's 4f shell in the core, it uses pslibrary's PAW files with an added f projector. That projector was set by agreement with VASP, so a repeat in VASP isn't wholly independent. "}, "run_times": ["melt and quench of 2 cells with the learned potential PET-MAD, 64 runs (162 atoms): 1,912 to 5,877 s each on 4 vCPUs (AMD EPYC, Intel Xeon).", "r²SCAN relaxation in our DFT code, 126 runs (162 atoms): 134 to 1,678 s each on 16 vCPUs (AMD EPYC, Intel Xeon).", "HSE06 single point in our DFT code, 4 runs (162 atoms): 499 to 772 s each on 16 vCPUs (AMD EPYC)."]}